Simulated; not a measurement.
{"formula": "Y8CuAg2", "space_group": "C2/m", "property": "relaxed structure and formation energy", "method": {"name": "r²SCAN", "program": "dft", "known_error": "On alloys and other crystals with few anions or none in our tests, it missed measured formation enthalpies by 0.05 eV per atom and volumes by 1.5% on average. Its competing phases and elements may have used any of our builds. Put on one zero, their energies agreed within 0.13 meV per atom in nine of ten, but about one magnetic run in fifty ended in another state."}, "notes": ["A learned potential took the relaxation's first steps, and DFT finished it. No distortion of lower symmetry was looked for, except any that an order of spins or orbitals brings, so the crystal may be unstable against one.", "The hull is built from a list of measured and predicted phases of these elements, in the same method. Most of those were relaxed by a learned potential and then loosely by DFT, which in a few left the potential's cell as it was.", "In our tests the cohesive energies of 22 transition metals missed by 0.4 eV per atom on average, and a compound carries its elements' errors in proportion.", "The states at the Fermi level are averaged over about 0.1 eV.", "A label such as Y1 counts that element's sites, in the structure's order.", "The formation energy is relative to hcp Y (ferromagnetic in r²SCAN, unlike the real metal; the moments lower that metal by about 40 meV per Y atom), fcc Cu and fcc Ag.", "Our list of phases has no other structure of this formula, so none was compared."], "caution": "Some of these results are doubtful; see the notes after them.", "structure": {"cell": {"a": 17.71, "b": 5.217, "c": 6.832, "beta": 106.61}, "sites": [["Y", "4i", 0.09, 0, 0.4439], ["Y", "4i", 0.163, 0, 0.9739], ["Y", "4i", 0.2999, 0, 0.6834], ["Y", "4i", 0.4703, 0, 0.2128], ["Cu", "2a", 0, 0, 0], ["Ag", "4i", 0.315, 0, 0.2754]], "relaxed_in": "r²SCAN", "before_relaxation": {"source": "a calculated one from the Alexandria database", "space_group": "C2/m", "cell": {"a": 17.739, "b": 5.211, "c": 6.864, "beta": 106.62}, "sites": [["Y", "4i", 0.0909, 0, 0.4472], ["Y", "4i", 0.1624, 0, 0.974], ["Y", "4i", 0.3, 0, 0.6851], ["Y", "4i", 0.4718, 0, 0.2154], ["Cu", "2a", 0, 0, 0], ["Ag", "4i", 0.3153, 0, 0.2757]]}}, "values": {"formation_energy_eV_per_atom": -0.12, "energy_above_hull_meV_per_atom": 44, "cohesive_energy_eV_per_atom": 3.99, "band_gap_eV": 0.0, "states_at_fermi_level_per_eV_per_atom": 0.91, "unenhanced_sommerfeld_coefficient_mJ_per_K2_per_mol_of_atoms": 2.15, "density_g_per_cm3": 5.44, "volume_Å3_per_atom": 27.5, "magnetic_order": "ferromagnetic", "kind_of_order_is_decided_in_this_method": true, "net_moment_μB_per_formula_unit": 0.66, "dimensions_of_bonding": 3, "is_polar": false, "nearest_neighbours_Å": {"Y–Ag": 2.88, "Y–Cu": 2.94}, "neighbours": {"Y1": "1 Cu at 3.00 Å, 2 Ag at 3.39 Å and 10 Y at 3.45 to 3.86 Å", "Y2": "3 Ag (1 at 2.88 and 2 at 3.20 Å), 1 Cu at 2.94 Å and 7 Y at 3.44 to 3.79 Å", "Y3": "3 Ag (1 at 2.88 and 2 at 3.37 Å) and 8 Y at 3.44 to 3.70 Å", "Y4": "1 Ag at 2.90 Å, 2 Cu at 3.10 Å and 10 Y at 3.36 to 3.99 Å", "Cu": "8 Y (2 at 2.94, 2 at 3.00 and 4 at 3.10 Å) [cube]", "Ag": "9 Y at 2.88 to 3.39 Å"}, "lowest_mixture_of_other_formulas": [{"formula": "Y2Ag", "space_group": "Pnma", "share_of_atoms": 0.545, "formation_energy_eV_per_atom": -0.221, "structure_is_by_analogy": true}, {"formula": "Y", "share_of_atoms": 0.273}, {"formula": "YCu", "space_group": "Pnma", "share_of_atoms": 0.182, "formation_energy_eV_per_atom": -0.242, "structure_is_from": "the Materials Project"}], "energy_above_that_mixture_meV_per_atom": 44}, "notes_on_the_results": {"notes": ["DFT often gives a metal weak moments that the real one lacks, so this one's may not be real."]}, "run_times": {"relaxation_and_ground_state": ["The learned potential PET-MAD, first guess at the structure, which DFT may not use (11 atoms): 10 s on 4 vCPUs (AMD EPYC).", "r²SCAN single point, 2 runs (11 atoms): 18 s (135 k-points, light settings) and 28 s (36 k-points, spin-polarised) on 4 vCPUs (AMD EPYC).", "r²SCAN single point, 11 runs (11 atoms): from 13 s (320 k-points) to 45 s (320 k-points, spin-polarised) on 16 vCPUs (AMD EPYC), summing to 3.9 min.", "r²SCAN relaxation, 2 runs (11 atoms, 5 steps): 33 s (320 k-points) and 43 s (144 k-points, spin-polarised) on 16 vCPUs (AMD EPYC).", "r²SCAN single point with band energies (11 atoms, 320 k-points, bands at 233 k-points, spin-polarised): 54 s on 16 vCPUs (AMD EPYC).", "Together these used 1.7 vCPU-hours."]}}